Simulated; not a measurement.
{"formula": "TlMnICl2", "space_group": "P2_1/m", "property": "Bader charges", "method": {"name": "r²SCAN+U+rVV10 (U = 1.7 eV on Mn), with Bader's analysis of the density", "program": "our DFT code", "known_error": "In our tests on over 100 crystals, our DFT code's and VASP's mean charges of an element differed by 0.01 e in the median, and by about 0.3 e at most, in perchlorates, where our DFT code's match a calculation with all the electrons."}, "notes": ["A Bader charge is not an oxidation state: in a salt it's usually smaller, and in an alloy it also counts how the atoms share the space.", "Our own script averages the atoms' charges, and gives any maximum of the density on a bond between two like atoms of a non-metal or metalloid to those atoms.", "The values leave out spin–orbit coupling.", "The remaining notes are on the crystal's structure and ground state.", "In our tests on five chlorides and bromides, the gap in r²SCAN with a U was up to 1.5 eV too narrow.", "With spin–orbit coupling a gap in r²SCAN+U+rVV10 is usually too narrow, so it needn't be nearer the real one than the gap without.", "r²SCAN+U+rVV10 can choose the wrong magnetic order, or give one to a crystal that really has none."], "caution": "The crystal's structure or ground state is in some doubt; see the notes after the results.", "values": {"mean_charges_e": {"Tl": 0.69, "Mn": 1.37, "I": -0.59, "Cl": -0.73}, "mean_basin_volumes_Å3": {"Tl": 32.9, "Mn": 13.3, "I": 50.1, "Cl": 30.2}}, "structure": {"cell": {"a": 8.469, "b": 5.193, "c": 7.205, "beta": 92.75}, "sites": [["Tl", "2e", 0.1581, 0.25, 0.2693], ["Mn", "2e", 0.4478, 0.25, 0.8055], ["I", "2e", 0.1264, 0.25, 0.7542], ["Cl", "2e", 0.5342, 0.25, 0.1368], ["Cl", "2e", 0.656, 0.25, 0.6051]], "relaxed_in": "r²SCAN+U+rVV10 (U = 1.7 eV on Mn)", "starting_structure": "a calculated one from the Alexandria database"}, "ground_state": {"method": "r²SCAN+U+rVV10", "program": "our DFT code", "energy_above_hull_meV_per_atom": 79, "magnetic_order": "antiferromagnetic"}, "notes_on_the_results": {"notes": ["The remaining notes are on the crystal's structure and ground state.", "The crystal's relaxation moved far from the starting structure.", "In its magnetic order, a distortion shifts atoms by up to 0.01 Å, which is averaged out in the structure that is given."]}, "run_times": {"this_property": ["Our DFT code, r²SCAN+U+rVV10 single point with Bader charges (20 atoms, 72 k-points, spin-polarised): 4.4 min on 16 vCPUs (Intel Xeon)."]}}